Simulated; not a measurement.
{"formula": "MnAu8In2", "space_group": "C2/m", "property": "altermagnetism and spin splitting", "method": {"name": "r²SCAN", "program": "dft", "known_error": "Its classing of a given order agreed with a second analysis for all 137 antiferromagnets in our tests, so it is as sure as the calculated order and structure."}, "notes": ["These values belong to the calculated collinear order, which may well not be the real one, and another order would have others.", "The values leave out spin–orbit coupling.", "The remaining notes are on the crystal's structure and ground state.", "r²SCAN can give a metal moments that are too large, or that the real one lacks, and can choose the wrong order."], "structure": {"cell": {"a": 15.382, "b": 4.225, "c": 6.245, "beta": 101.15}, "sites": [["Mn", "2a", 0, 0, 0], ["Au", "4i", 0.0863, 0, 0.4399], ["Au", "4i", 0.1679, 0, 0.8935], ["Au", "4i", 0.271, 0, 0.3546], ["Au", "4i", 0.4626, 0, 0.2577], ["In", "4i", 0.3541, 0, 0.8136]], "relaxed_in": "r²SCAN", "starting_structure": "a calculated one from the Alexandria database"}, "values": {"is_altermagnet": false, "largest_spin_moment_within_a_sphere_μB": 4.22}, "ground_state": {"method": "r²SCAN", "program": "dft", "energy_above_hull_meV_per_atom": 49, "magnetic_order": "antiferromagnetic"}, "notes_on_the_results": {"notes": ["In the calculated order, spins are parallel out to 7.54 Å, and opposed in all of the Mn–Mn pairs at 7.98 Å and in none at 8.45 Å. The real crystal's pattern can be another.", "It isn't an altermagnet, since a translation takes one spin's atoms to the other's, which makes the two spins' bands the same at every k-point. None of the orders that were searched is one."]}}